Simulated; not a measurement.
{"formula": "ScMg3In", "space_group": "R3m", "property": "optical response and colour of a metal", "method": {"name": "r²SCAN", "program": "dft", "known_error": "In our tests on 21 metals, its reflectance near 633 nm missed the measured one by 4 percentage points in the median, but by 19 to 28 in copper, TiN and AuAl₂, and in an earlier test by 38 in VN."}, "notes": ["The spectrum is that of independent particles, without local fields or spin–orbit coupling. The free electrons' damping isn't calculated, but taken as 0.1 eV. The transitions between bands are smeared by 0.1 eV, and their lifetimes, which would smooth peaks and dips, are left out.", "A reflectance is a flat surface's at normal incidence, and the colour is that of its mirror reflection in daylight. They and ε are means over polarisations. The film is free-standing and has that mean ε, and the sunlight is AM1.5G. The sphere is far smaller than the wavelength, and a value for a range is a mean over photon energy. The dip is the lowest clear local minimum from 390 to 750 nm, and its place is only rough.", "The lowest plasmon is taken as the first energy at which ε₁ rises through zero with an ε₂ under 2, or under 5 if that zero is sharp. The strongest peak of energy loss can lie far higher. Over 8 eV ε₁ often grazes zero, so the plasmon can be many eV wide, and another zero could have counted. Its energy hasn't been tested against measurement."], "structure": {"cell": {"a": 4.921, "c": 16.123}, "sites": [["Sc", "3a", 0, 0, 0], ["Mg", "3a", 0, 0, 0.2031], ["Mg", "3a", 0, 0, 0.5883], ["Mg", "3a", 0, 0, 0.7947], ["In", "3a", 0, 0, 0.3928]], "relaxed_in": "r²SCAN", "starting_structure": "a calculated one from the Alexandria database"}, "values": {"unscreened_plasma_energy_of_free_electrons_eV": 4.2, "least_unscreened_plasma_energy_over_polarisations_eV": 3.92, "polarisation_of_plasmon_and_onset": "along c", "lowest_plasmon_eV": 11.78, "interband_onset_eV": null, "reflectance_percent": {"450 nm": 55, "550 nm": 63, "633 nm": 65, "650 nm": 65}, "permittivity_at_633_nm": {"ε1": -8.9, "ε2": 23}, "dip_in_reflectance": {"wavelength_nm": 490, "reflectance_percent": 50}, "interband_ε2": {"0.5 eV": 105, "0.75 eV": 48, "1 eV": 33, "1.25 eV": 37, "1.5 eV": 27, "2 eV": 22, "3 eV": 17, "5 eV": 3.3}, "plasmonic_quality_−ε1/ε2_at_633_nm": 0.38, "colour_CIELAB": {"L*": 83, "a*": 3, "b*": 7, "C*": 7}, "sunlight_absorbed_by_an_opaque_piece_percent": 35, "daylight_through_a_10_nm_film_percent": 25, "width_of_hyperbolic_range_eV": 0.0, "absorption_of_a_small_sphere_in_water_um2_per_um3": {"400 to 700 nm": 15, "700 to 1350 nm": 4.3}, "mean_interband_ε2_from_800_to_2500_nm": 45}, "ground_state": {"method": "r²SCAN", "program": "dft", "energy_above_hull_meV_per_atom": 106, "magnetic_order": "none"}, "notes_on_the_results": {"notes": ["The free electrons' plasma energy is 4.20 eV (3.9 across c and 4.7 along c). The plasmon is given for light polarised along c, where the crystal conducts best. That polarisation's ε₁ first rises through zero at 2.46 eV, but with an ε₂ of 9.5 that is too damped to count as a plasmon. The lowest zero that is sharp, or has little loss, is the plasmon at 11.78 eV.", "Up to 8 eV, the mean ε₂ of the transitions between bands has local peaks of 110 at 0.4 eV and 17 at 2.8 eV. For light polarised along c, the ε₂ of the transitions between bands is already over 1 at 0.3 eV, the lowest energy that is looked at, so no onset is given. A clear window, in which it stays under 1 just above the plasmon, is looked for only where the plasmon lies under 5 eV.", "Between 0.5 and 5 eV, a small sphere of it in water absorbs with its most prominent peak at 2.40 eV, where its cross-section for each volume is 21 μm² per μm³ and ε is −2.3 + 8.5i for the polarisation that absorbs most. By 5 eV that cross-section has risen further, to 95. The sphere's plasmon needs ε₁ near −3.5 and a small ε₂.", "From 2.47 eV to 2.74 eV, ε₁ is negative for one polarisation and positive for another. But to count as hyperbolic it has to be larger in size than ε₂ in both, and no such range is 0.05 eV wide. Within that stretch it comes nearest at 2.56 eV, where ε is −3.1 + 16i across c and 1.5 + 13i along c.", "The remaining notes are on the crystal's structure and ground state.", "The crystal's relaxation began in space group Cm with 5 atoms in the primitive cell, and ended within 0.03 Å of the higher symmetry of space group R3m."]}, "run_times": {"this_property": ["r²SCAN single point with independent-particle optics (5 atoms, 525 k-points, 66 bands, k·p interpolation between the k-points): 74 s on 4 vCPUs (AMD EPYC)."]}}